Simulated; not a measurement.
{"property": "core-level binding energies and their shifts (XPS)", "surface": "α-cristobalite SiO₂(101) with 4.9 single silanols per nm²", "species": "Ga2Cl6 (gallium trichloride dimer), adsorbed whole. 1 of its Ga is bonded to 1 O of the surface. It accepts 2 hydrogen bonds. Within the adsorbate 1 Ga–Cl bond opened.", "structure_from": "r²SCAN+rVV10 in our DFT code relaxed it, after a search with a learned potential. It's the lowest structure found in which the adsorbate stays whole, and its reactions, which may lead lower, weren't searched for. In that functional it lies at -1.14 eV from the clean slab and the free adsorbate.", "series": ["Core levels after adsorption of Ga2Cl6 on the metals, nitrides and oxides that meet in selective deposition, changing the surface"], "slab": "The slab was cut from the bulk crystal, with two sheets of tetrahedra. Its lowest layers are held at the bulk's places, and their cut bonds are capped with H. Its top was annealed with the learned potential PET-MAD-S 1.6, and r²SCAN+rVV10 then chose among several forms. Here its cell has 64 O, 32 Si, 16 H, 2 Ga and 6 Cl in all, on 1.63 nm², which makes 0.61 of the added species per nm².", "definition": "A binding energy is the energy that takes one electron out of that atom's core shell, with the other electrons relaxed and the nuclei held, as in the main line of an X-ray photoelectron spectrum (XPS). It counts from the clean face's vacuum level, with the substrate's own lines held where they are on the clean face, as spectra are aligned in practice. A measured spectrum counts from the sample's Fermi level, and so lies several eV lower, so it's the distances between the lines here, the substrate's included, that compare with one. A shift is this line less the other, so that a positive one is a higher binding energy. Its initial-state part is the change in the depth of the shell's Kohn–Sham level without a hole, and its final-state part is the rest, which is negative where the hole is better screened. Satellites, multiplets and vibrations are left out.", "method": "Plane-wave PAW DFT in VASP 6.6.1, in r²SCAN, HSE06 and PBEsol, all on that one structure, with a cutoff of 450 eV, real-space projectors, Gaussian smearing of 0.05 eV, the Γ point, and the Coulomb kernel cut off across the vacuum. The PAW files are O, Si_GW, H, Ga_d and Cl_GW. Each energy is the difference of two self-consistent total energies, with and without the hole (ΔSCF). The hole is spherical and has no spin, and the rest of the core is frozen. The runs have no spin. The electron leaves the slab. Our own classical correction turns the thin slab, with a hole in every cell, into a thick solid with one hole. It treats the hole as a charge in a layered dielectric (after Komsa and Pasquarello, Phys. Rev. Lett. 110, 095505, 2013), whose permittivity is the slab's own answer to a field in r²SCAN. With a hole the bands' fillings are held, with few or no empty bands, so VASP's warnings of too few bands and of their order are expected. The energy is minimised until a step gains under 3 meV, or for at most 16 steps (twice, if those still gain over 30), in PBEsol from the ground state's orbitals, and then in each other functional from the last one's. That aims at the state which grows out of the ground state, though where the hole pulls an empty level down, electrons can drift into it. Charges are Bader's, from critic2, and count the hole's own. They're only a rough guide to a shift, since a hole makes its atom's basin swell, and the border between two atoms of one element moves easily. So a species' gain of Bader electrons overstates what the hole draws from the slab, most of all where its atom is bonded to the surface. A bond here is a distance within about 0.4 Å of the sum of two covalent radii.", "scale": "The calculation gives only differences, so each functional is made to match one measured line of each element, which no shift depends on: Ga 2p3/2 at 1116.4 eV from the Fermi level in gallium (as given by the X-Ray Data Booklet), with HSE06 made to match r²SCAN on GaMe3 gas instead; Cl 2p3/2 at 207.39 eV in HCl gas (as given by Beach, 1985); O 1s at 539.9 eV in H2O gas (as given by Ozaki et al., 2016); Si 2p3/2 at 107.1 eV in SiH4 gas (our estimate from the 107.3 eV that Ozaki et al., 2016 give for Si 2p, which we take for the doublet's centre). ", "known_errors": "Our lab check was on OH, water and small molecules on oxides, half of them on TiO₂. r²SCAN missed 14 measured shifts between two lines of one element in one sample by 0.30 eV on average, or 11% of their mean size (HSE06 by 0.31 eV and PBEsol by 0.29 eV), and by 1.1 at most, and had the right sign in 14 of the 14 of 0.2 eV or more. It missed 4 distances between lines of unlike elements by 0.34 eV on average, or 0.16% (HSE06 by 0.26 eV and PBEsol by 0.53 eV), and by 0.5 at most. That met our own marks. It had no case like this one, with such a species on this sort of substrate, so these values' errors may be larger. The scale of Ga is set in a metallic crystal, and carries over to other materials less well. On such scales r²SCAN's binding energies of gases were off from measurements by -0.1 to +0.1 eV for Sn, -1.2 to -0.3 eV for Ti, -1.1 to -0.3 eV for Cr, +0.3 to +0.4 eV for Fe and +0.2 to +0.9 eV for Co (at most 0.3%), and no other element was tested. A distance between such a line and another element's has that error too, and shifts between like compounds should be surer. On the molecules by which we chose the PAW files, r²SCAN's shifts differed on average from those of all-electron PySCF, whose whole core relaxes, by 0.04 eV for Ga (2%; 4 molecules; 0.29 eV in the final-state part alone), 0.09 eV for Cl (3%; 7 molecules; 0.03 eV in the final-state part alone), 0.03 eV for O (2%; 8 molecules; 0.05 eV in the final-state part alone) and 0.18 eV for Si (7%; 6 molecules; 0.11 eV in the final-state part alone). In tests on a few insulators and semiconductors, a line moved by 0.03 eV on average and 0.16 at most with the holes twice as far apart, at the same coverage (21 holes, in PBEsol); by 0.03 eV on average and 0.10 at most with a thicker slab (9 holes, in PBEsol); by 0.01 eV on average and 0.08 at most with a finer k-mesh (15 holes, in PBEsol); by 0.03 eV on average and 0.13 at most with a cutoff of 600 eV and exact projectors (9 holes, in r²SCAN). Between our thin slabs of one compound, the distance of the substrate's own lines from each other varies by up to about 0.4 eV (0.7 in SrTiO₃). No shift of a surface species from a free molecule was checked against measurements, and such a one also has the error of the face's vacuum level. The lines are for this coverage, and include the field of the species in the other cells. In three PBEsol tests outside metals, a quarter of the coverage moved a line by 0.14 to 0.37 eV, or 14 to 27% of the species' change to the vacuum level. A line also depends on its structure: bonds 0.02 Å shorter moved one molecule's Hf 4f by 0.22 eV.", "doubts_on_the_structure": ["It counts as whole, but has 1 Ga–Cl bond stretched by over 18%, and so has gone part of the way to a reaction."], "substrate": {"about": "Its own lines are of a hole on one atom near the clean slab's middle, which is only 4 Å under its outermost atoms, moved by their initial-state shifts to the mean of that element's atoms there.", "binding_energy_eV": {"Si 2p3/2": {"r²SCAN": 108.64, "HSE06": 108.69, "PBEsol": 108.4}, "O 1s": {"r²SCAN": 537.97, "HSE06": 537.95, "PBEsol": 537.94}}, "electronic_permittivity_in_the_slab's_middle_in_r²SCAN": 2.2, "change_of_the_vacuum_level_from_the_clean_face's_in_r²SCAN_eV": 0.46}, "lines": [{"line": "Ga 2p3/2", "atom": "Ga1", "which_is": "Ga in Ga2Cl6, bonded to 3 Cl, and to O of the surface", "atoms_like_it_with_itself": 1, "bond_lengths_ang": {"Cl": [2.11, 2.12, 2.27], "surface O": [1.98]}, "height_over_the_clean_face's_outermost_heavy_atom_ang": 1.6, "binding_energy_eV": {"r²SCAN": 1125.14, "HSE06": 1125.24, "PBEsol": 1124.84}, "in_r²SCAN": {"bader_charge_without_and_with_the_hole_e": [1.67, 1.98], "species'_gain_of_bader_electrons_with_the_hole": 0.12, "correction_for_the_hole's_images_already_included_eV": 2.24}}, {"line": "Cl 2p3/2", "atom": "Cl2", "which_is": "Cl in Ga2Cl6, bonded to 2 Ga", "atoms_like_it_with_itself": 1, "bond_lengths_ang": {"Ga": [2.27, 2.37]}, "height_over_the_clean_face's_outermost_heavy_atom_ang": 0.8, "binding_energy_eV": {"r²SCAN": 205.91, "HSE06": 205.91, "PBEsol": 205.82}, "in_r²SCAN": {"bader_charge_without_and_with_the_hole_e": [-0.56, 0.07], "species'_gain_of_bader_electrons_with_the_hole": 0.08, "correction_for_the_hole's_images_already_included_eV": 2.22}}, {"line": "Ga 2p3/2", "atom": "Ga3", "which_is": "Ga in Ga2Cl6, bonded to 4 Cl", "atoms_like_it_with_itself": 1, "bond_lengths_ang": {"Cl": [2.12, 2.15, 2.18, 2.37]}, "height_over_the_clean_face's_outermost_heavy_atom_ang": 2.6, "binding_energy_eV": {"r²SCAN": 1124.77, "HSE06": 1124.86, "PBEsol": 1124.5}, "in_r²SCAN": {"bader_charge_without_and_with_the_hole_e": [1.6, 1.89], "species'_gain_of_bader_electrons_with_the_hole": 0.08, "correction_for_the_hole's_images_already_included_eV": 2.3}}, {"line": "Cl 2p3/2", "atom": "Cl4", "which_is": "Cl in Ga2Cl6, bonded to Ga", "atoms_like_it_with_itself": 5, "bond_lengths_ang": {"Ga": [2.11]}, "height_over_the_clean_face's_outermost_heavy_atom_ang": 2.1, "binding_energy_eV": {"r²SCAN": 205.3, "HSE06": 205.3, "PBEsol": 205.27}, "in_r²SCAN": {"bader_charge_without_and_with_the_hole_e": [-0.53, 0.16], "species'_gain_of_bader_electrons_with_the_hole": 0.08, "range_of_the_like_atoms'_initial-state_shifts_from_this_one_eV": [-0.29, 0.1], "correction_for_the_hole's_images_already_included_eV": 2.26}}, {"line": "O 1s", "atom": "O5", "which_is": "surface O bonded to H and Si, and to Ga of the species", "atoms_like_it_with_itself": 1, "bond_lengths_ang": {"H": [0.98], "Si": [1.7], "species Ga": [1.98]}, "hydrogen_bonds": ["donated to O, 2.15 Å from the H"], "height_over_the_clean_face's_outermost_heavy_atom_ang": 0.0, "binding_energy_eV": {"r²SCAN": 540.01, "HSE06": 540.02, "PBEsol": 539.87}, "shifts": [{"from": "the substrate's own line", "eV": {"r²SCAN": 2.04, "HSE06": 2.07, "PBEsol": 1.93}, "initial-state_part_in_r²SCAN_eV": 2.06, "final-state_part_in_r²SCAN_eV": -0.02}], "in_r²SCAN": {"bader_charge_without_and_with_the_hole_e": [-1.45, -0.92], "correction_for_the_hole's_images_already_included_eV": 2.11}}], "agreement_of_the_functionals": {"shifts_whose_sign_they_agree_on": 1, "shifts_whose_sign_they_disagree_on": 0, "their_mean_span": "0.14 eV, or 7% of the shifts' mean size"}, "clean_face's_top_atoms'_binding_energies_in_r²SCAN_eV": ["O bonded to H and Si, 0.3 Å deep: 538.52", "O bonded to 2 Si, 1.3 Å deep: 538.13", "O bonded to 2 Si, 1.9 Å deep: 538.04", "O bonded to 2 Si, 2.9 Å deep: 537.98"], "structure": {"about": "In Å, with z along the outward normal. The atoms with lines are numbered, and the rest of the species and the slab's nearest atoms follow.", "cell_ang": [[12.857, 0.0, 0.0], [-2.052, 12.692, 0.0], [0.0, 0.0, 23.0]], "atoms": ["Ga1 0.00 0.00 0.00", "Cl2 2.11 0.07 -0.85", "Ga3 3.60 -0.38 0.94", "Cl4 -0.69 1.93 0.49", "O5 -1.05 -0.44 -1.62", "Cl 3.85 -2.51 1.03", "Cl 5.39 0.58 0.17", "Cl 2.62 0.56 2.58", "Cl -0.22 -1.79 1.10", "H -1.23 -1.41 -1.68", "Si -1.08 0.39 -3.10", "H 2.75 -3.19 -0.76", "H 4.63 2.21 -1.25", "O 0.17 1.38 -2.99", "O -0.97 -0.78 -4.19", "H 7.28 -0.63 -1.27", "O -2.45 1.18 -3.32", "O -1.05 -3.52 -2.03", "O 2.24 -3.42 -1.55", "O 4.26 2.71 -1.99", "H -0.26 -3.71 -1.51", "O 1.24 -1.91 -3.40", "O 3.83 -1.74 -2.92", "O 2.65 1.56 -3.83", "Si 0.10 -1.95 -4.54", "O 7.94 -0.47 -1.95", "Si 2.56 -2.74 -2.98", "H 8.23 2.20 -1.23"]}, "run_times": ["the ground state of a slab in VASP, in PBEsol and then r²SCAN and then HSE06, with its answer to a field (120 atoms): 1,675 s on 16 vCPUs (Intel Xeon).", "a core hole of a slab in VASP, in PBEsol and then r²SCAN and then HSE06, 5 runs (120 atoms): 626 to 1,137 s each on 16 vCPUs (AMD EPYC, Intel Xeon)."]}